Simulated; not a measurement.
{"formula": "Ca3Al2P4", "space_group": "C2/c", "property": "Bader charges", "method": {"name": "r²SCAN, with Bader's analysis of the density", "program": "our DFT code", "known_error": "In our tests on over 100 crystals, our DFT code's and VASP's mean charges of an element differed by 0.01 e in the median, and by about 0.3 e at most, in perchlorates, where our DFT code's match a calculation with all the electrons."}, "notes": ["A Bader charge is not an oxidation state: in a salt it's usually smaller, and in an alloy it also counts how the atoms share the space.", "Our own script averages the atoms' charges, and gives any maximum of the density on a bond between two like atoms of a non-metal or metalloid to those atoms.", "The remaining notes are on the crystal's structure and ground state.", "The gap in r²SCAN is typically 20 to 30% too narrow, by our tests."], "structure": {"cell": {"a": 12.635, "b": 9.821, "c": 6.46, "beta": 90.41}, "sites": [["Ca", "4e", 0, 0.0986, 0.25], ["Ca", "8f", 0.1206, 0.3709, 0.972], ["Al", "8f", 0.2036, 0.124, 0.5891], ["P", "8f", 0.1137, 0.3282, 0.4763], ["P", "8f", 0.1558, 0.0859, 0.936]], "relaxed_in": "r²SCAN", "starting_structure": "a calculated one from the Materials Project"}, "values": {"mean_charges_e": {"Ca": 1.46, "Al": 2.16, "P": -2.18}, "mean_basin_volumes_Å3": {"Ca": 14.2, "Al": 6.2, "P": 36.4}}, "ground_state": {"method": "r²SCAN", "program": "our DFT code", "energy_above_hull_meV_per_atom": 0, "magnetic_order": "none"}, "run_times": {"this_property": ["Our DFT code, r²SCAN single point with Bader charges (18 atoms, 90 k-points): 16 s on 16 vCPUs (Intel Xeon)."]}}